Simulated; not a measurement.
{"formula": "(ClF2)(BF4)", "space_group": "P2_1/c", "property": "electric field gradients and quadrupole couplings", "method": {"name": "r²SCAN+rVV10", "program": "dft", "known_error": "In our tests on 74 crystals, 83 quadrupole couplings of various elements lay typically 10% from the measured ones, and within 25% four times in five, though small ones can be far off."}, "notes": ["The gradients are for atoms at rest. Vzz is the tensor's principal value of largest size. A coupling is the size of eQVzz/h, for the isotope's tabulated quadrupole moment Q (Stone, IAEA, INDC(NDS)-0833, 2021). A site's number counts its element's sites in the structure's order.", "The remaining notes are on the crystal's structure and ground state.", "In a crystal of molecules, the gap in r²SCAN+rVV10 was typically 35 to 45% narrower than by G₀W₀ in our tests."], "structure": {"cell": {"a": 5.5, "b": 8.71, "c": 9.557, "beta": 115.67}, "sites": [["B", "4e", 0.0678, 0.002, 0.3183], ["Cl", "4e", 0.3302, 0.7228, 0.1131], ["F", "4e", 0.0833, 0.6562, 0.8635], ["F", "4e", 0.1375, 0.0149, 0.1977], ["F", "4e", 0.2107, 0.545, 0.2336], ["F", "4e", 0.2232, 0.0902, 0.4451], ["F", "4e", 0.4319, 0.6458, 0.5352], ["F", "4e", 0.4801, 0.2265, 0.7138]], "relaxed_in": "r²SCAN+rVV10", "starting_structure": "a calculated one from the Materials Project"}, "values": {"sites": {"B": {"Vzz_1e21_V_per_m2": -0.62, "asymmetry": 0.77, "isotope": "11B", "quadrupole_coupling_size_MHz": 0.613, "highest_NQR_line_MHz": 0.335}, "Cl": {"Vzz_1e21_V_per_m2": -76.5, "asymmetry": 0.23, "Vzz_axis": "at 90° to its shortest bond (to F)", "isotope": "35Cl", "quadrupole_coupling_size_MHz": 151, "highest_NQR_line_MHz": 76.2}, "F1": {"Vzz_1e21_V_per_m2": 13.7, "asymmetry": 0.54}, "F2": {"Vzz_1e21_V_per_m2": 14.6, "asymmetry": 0.0}, "F3": {"Vzz_1e21_V_per_m2": 14.1, "asymmetry": 0.58}, "F4": {"Vzz_1e21_V_per_m2": 14.3, "asymmetry": 0.02}, "F5": {"Vzz_1e21_V_per_m2": 37.7, "asymmetry": 0.2}, "F6": {"Vzz_1e21_V_per_m2": 38.7, "asymmetry": 0.2}}}, "ground_state": {"method": "r²SCAN+rVV10", "program": "dft", "energy_above_hull_meV_per_atom": 0, "magnetic_order": "none"}, "notes_on_the_results": {"notes": ["By Löwdin's projections, Cl's p orbital along the axis of Vzz holds 1.99 electrons, and the two across it 0.88 each on average. These counts move charge from anions to cations, so they compare only between sites with like neighbours, and to about 0.03 electron. In our tests such counts followed large changes of a gradient, but not always those of about 10%."]}, "run_times": {"this_property": ["r²SCAN+rVV10 single point with electric field gradients (32 atoms, 108 k-points): 14 s on 16 vCPUs (AMD EPYC).", "r²SCAN+rVV10 single point (32 atoms, 108 k-points): 19 s on 16 vCPUs (AMD EPYC).", "Together these used 8.8 vCPU-minutes."]}}